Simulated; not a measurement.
{"formula": "BaSnSi3O9", "space_group": "P-6c2", "property": "point defect", "of": {"defect": "Ba vacancy"}, "method": {"name": "r²SCAN supercell at one k-point, searched from several starting structures in PBEsol, corrected for its size, and set against HSE06's band edges", "program": "VASP 6.6.1, with our DFT code for the band edges and the permittivity, and pydefect 0.10.1 for the correction", "known_error": "This sort of defect wasn't checked systematically, but donors' levels deeper than 0.1 eV were 0.4 eV from measured ones on average, and anion vacancies' 0.6 eV, and localised holes were up to 0.8 eV too deep; formation energies were 0.5 eV off for Schottky and Frenkel pairs, nearly all in halides, and a like calculation of neutral oxygen vacancies was 0.8 eV off."}, "notes": ["Charges from +2 to −2 were calculated, in a supercell of 84 atoms whose images lie 9.9 Å apart. There, at one mean-value k-point, away from Γ, VASP relaxed nine defect structures with PBEsol, and then, with r²SCAN, the best at each charge that the defect held. A relaxation stops, often at its first step in the second functional, once it is predicted to gain under 4 meV more in the first or 8 meV in the second, and that gain is counted. One that runs out of steps may have up to 50 meV left. The size correction (after Kumagai and Oba) uses a static permittivity of 7.2 to 8.1 by axis.", "At a charge of 0 or above, the vacancy's holes can bond the anions around it in many ways. So further starting structures brought those anions together, or moved one towards the empty site. The most promising new structures, if any, were also relaxed in r²SCAN, and count where it finds them clearly lower. A still lower one isn't ruled out.", "The remaining notes are on the crystal's structure and ground state.", "The gap in r²SCAN is typically 20 to 30% too narrow, by our tests."], "caution": "Some of these results are doubtful; see the notes after them.", "structure": {"cell": {"a": 6.753, "c": 9.888}, "sites": [["Ba", "2a", 0, 0, 0], ["Sn", "2c", "1/3", "2/3", 0], ["Si", "6k", 0.4479, 0.0503, 0.25], ["O", "6k", 0.4173, 0.2774, 0.25], ["O", "12l", 0.0873, 0.41, 0.1144]], "relaxed_in": "r²SCAN", "starting_structure": "a measured one from the Crystallography Open Database"}, "values": {"host_band_gap_eV": 5.8, "stable_charges": [0, -1, -2], "further_charges_may_be_stable": true, "transition_levels": [{"charges": "0/-1", "above_valence_band_eV": null, "below_conduction_band_eV": null}, {"charges": "-1/-2", "above_valence_band_eV": 2.01, "below_conduction_band_eV": 3.79, "kind": "hole localised at the defect"}], "formation_energy_with_fermi_level_at_valence_band_top_eV": {"0": null, "-1": 5.91, "-2": 7.92}, "formation_energy_with_fermi_level_in_mid_gap_eV": 2.12, "growth_for_these_energies": {"favours_the_defect": "most", "chemical_potentials_from_elements_at_0_K_eV": {"Ba": -6.56}, "in_equilibrium_with": ["O₂ gas at 1000 K and 1 bar", "solid SiO₂ from the Materials Project", "solid SnO₂ from the Materials Project"]}, "opposite_growth": {"chemical_potentials_from_elements_at_0_K_eV": {"Ba": -4.09}, "in_equilibrium_with": ["elemental Sn", "solid BaSiO₃ from the Materials Project"], "adds_to_formation_energy_eV": 2.48}, "unpaired_electrons": {"-1": 1, "-2": 0}, "capture_of_a_carrier": {"charge_before": -1, "captures": "electron", "zero_phonon_line_eV": 3.79, "relaxation_energy_eV": 1.41, "mean_phonon_energy_meV": 77, "huang_rhys_factor": 18.4, "classical_barrier_to_nonradiative_capture_eV": 1.0, "emission_peak_if_radiative_eV": 2.38, "emission_width_at_300_K_eV": 0.82}}, "ground_state": {"method": "r²SCAN", "program": "our DFT code", "energy_above_hull_meV_per_atom": 0, "magnetic_order": "none"}, "notes_on_the_results": {"notes": ["Aligned by the mean electrostatic potential, HSE06's valence-band top lies 0.86 eV below r²SCAN's, and its conduction-band bottom 0.29 eV above r²SCAN's, whose gap is 4.65 eV with the supercell's settings. These values leave out spin–orbit coupling, which hardly changes the ground state's gap. Unless it is said below, a deep level stays put while those edges move, so its depth changes by that edge's shift.", "The level (0/−1) isn't given: a further hole may well be held like the one before it, but this method can't show how deeply. At the level (−1/−2) the hole is localised on a single O (one with 1 Si and 1 Sn neighbours). Its energy is taken from the orbital that it empties, in the distorted cell with that orbital filled, since r²SCAN would spread it out, and moves with the valence-band top from r²SCAN to HSE06. It isn't known whether the defect can turn positive.", "At a charge of −2, its 6 nearest O (at first 2.77 Å away) move about 0.1 Å outwards. At a charge of −1 the defect has the localised hole. 80% of its orbital is on one O, with 10% on another O nearby. The first O's bond to Si, of 1.58 Å, lengthens by 0.08 Å, and its bond to Sn, of 1.98 Å, lengthens by 0.19 Å.", "At a charge of −1 the defect can capture an electron from the conduction-band bottom, which frees 3.79 eV. The atoms then move, by 2.9 amu^½ Å in mass-weighted distance, and give 1.41 eV to phonons, so the emission peaks at 2.38 eV. Of that relaxation, 0.41 eV is the correction for the cell's size, mostly for the ions' polarisation beyond it. The motion and its forces are only those within the cell. By the forces that set off that motion, the phonons' mean energy is 77 meV, and so the Huang–Rhys factor is 18. That makes the band 0.77 eV wide at half its height in the cold, and 0.82 eV at 300 K. The two states' parabolas cross 1.0 eV up, which is the classical barrier to capture without light. Any error in HSE06's gap passes into these energies. Stiff modes rule the phonons' mean energy, so the Huang–Rhys factor is a lower bound. The electron is taken from its band's edge, though by this method it first traps itself in this crystal, by 0.31 eV, which would lower the zero-phonon line by as much. In our tests in GaN, this method's emission peaks were 0.15 to 0.9 eV too low.", "These further numbers aren't settled. A state at a charge of 0 isn't counted, since some of the charge is in a band. If it is counted, then by r²SCAN's own states, at 0, −1 and −2, without the trapped one, (0/−1) lies 0.18 eV above the valence-band top. A carrier in a wide orbital is counted from its band edge there, and moves with it from r²SCAN to HSE06. The energy of so spread a hole depends on the cell. At its one k-point, the perfect crystal's highest filled level lies 0.06 eV below the valence-band top.", "By this method a hole also traps itself in the perfect crystal, by 0.74 eV, so no more than the rest of its depth binds it to the defect.", "These numbers aren't settled, and are only for information. With the Fermi level at the valence-band top, the formation energy came out at 5.66 eV or less at a charge of 0. A bound isn't a run's energy, but that of the next charge with a weakly bound carrier added.", "O₂ is taken as no richer than at 1000 K and 1 bar, and all else is at 0 K. With the Fermi level less than 1.84 eV below the conduction-band bottom its energy is below zero, so it would form until it had pushed the Fermi level back.", "HSE06 often makes so wide a gap too narrow, by a few tenths of an eV or, in the widest, by over 2 eV, so levels may lie further from one edge or both than is given, and one just inside the true gap may be missed. The edges' error also passes into the formation energies of charged states, and of those with a shallow or localised carrier."]}, "run_times": {"this_property": ["Our DFT code, r²SCAN single point (28 atoms, 48 k-points): 6 s on 16 vCPUs (AMD EPYC).", "Our DFT code, HSE06 single point with band energies (28 atoms, 18 k-points, bands at 1 k-point): 85 s on 16 vCPUs (AMD EPYC).", "Our DFT code, r²SCAN single point with band energies (28 atoms, 75 k-points, bands at 4 k-points): 21 s on 4 vCPUs (AMD EPYC).", "Our DFT code, r²SCAN DFPT Γ-point phonons, permittivity and Born charges with their ground state (28 atoms, 48 k-points, further k-points of its own for the field's response): 3.0 min on 4 vCPUs (AMD EPYC 9R45).", "pydefect, finite-size charge corrections, 12 runs: 2 to 4 s each on 4 vCPUs (AMD EPYC), summing to 35 s.", "Its runs, timed or not, include those on the perfect crystal, and any on an element, but not those behind its hull of competing phases."]}}